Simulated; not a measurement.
{"material": "amorphous SiO₂/largely crystalline HfO₂ with an oxide layer of 75% Ag and 25% C", "family": "dipole layers between amorphous silica and largely crystalline hafnia", "design": {"dopant": "C", "codopant": "Ag", "share": 75}, "added_cations_1e14_per_cm2": {"Ag": 5.44, "C": 1.81}, "method": "Learned potentials made this structure. NEP89 quenched the two films, and PET-MAD relaxed them, and then, with every mass set to 25 u, melted the middle of the stack at 5000 K, held it at 3200 K for 4.5 ps, cooled it to 1400 K in 9 ps and then to 100 K, and relaxed it. r²SCAN at 500 eV (PAW, Γ point, dipole correction) then relaxed it for up to 12 steps, towards 0.12 eV/Å. Atoms tagged 0 stayed where the potentials put them, and those tagged 2 moved as one body. The undoped stacks' and crystalline oxides' values were calculated beforehand in the DFT code, with the same PAW files. A threshold shift is the vacuum step of a blank, which is the same stack with a layer of HfO₂, less this stack's. In trials with C alone, no chain of bonds joined the silica to the hafnia in 12 of 16 cells. The shift of such a cell is that of two separate faces with the oxide between them, and not of a bonded gate stack. About half of the carbon was free CO₂.", "check_against_measurements": "This method missed its check: for six elements, differences between mean shifts were 0.32 V off, where 0.25 was allowed and predicting no change gives 0.44. That supports a large change's direction, and not its size. The other quantities are unchecked. No measured shift was compared for Ag. No measured shift was compared for C.", "limits": "There is no silicon channel, gate metal or fixed charge, and the layer was put at the interface by hand. The potentials have no explicit long-range electrostatics. PET-MAD's energies favour large dipoles more than r²SCAN's do, so it probably exaggerates differences between layers. The slab's free faces can set its gap. The melt's height is fixed by an assumed volume for each oxide, which the added thickness mostly repeats.", "note": "This is one small glass. Its step scatters from glass to glass by 0.6 to 1.2 V, depending on the layer, so only the mean of many is a prediction. A state's shares are as the DFT code divides it among the atoms, and another division would give other shares.", "zero_of_the_shifts": "The blank only adds HfO₂ to HfO₂, which should shift nothing, yet its vacuum step lies 0.26 ± 0.05 V from that of the stack with no layer, for an unknown cause. So the zero of these shifts is unsure by about that much, and those from the blank were mostly more negative than the measured ones.", "threshold_shift_of_all_cells_V": {"mean": -0.906, "standard_error": 0.093, "cells": 125, "mean_from_the_stack_with_no_layer": -0.631}, "r2SCAN": {"vacuum_step_hafnia_less_silica_eV": -2.186, "slab_gap_eV": 2.253, "highest_filled_state_shares": {"O": 0.38, "Si": 0.03, "Hf": 0.0, "C": 0.0, "Ag": 0.59}, "lowest_empty_state_shares": {"O": 0.4, "Si": 0.02, "Hf": 0.03, "C": 0.01, "Ag": 0.54}, "threshold_shift_V": 1.438, "largest_force_left_eV_per_angstrom": 0.115, "dopants": {"Ag": {"effective_coordination_number": 2.81, "oxygen_bond_angstrom": 2.293, "share_of_its_oxygens_on_Si": 0.47, "share_of_its_oxygens_on_Hf": 0.33}, "C": {"effective_coordination_number": 2.47, "oxygen_bond_angstrom": 1.223, "share_of_its_oxygens_on_Si": 0.0, "share_of_its_oxygens_on_Hf": 0.4}}, "Si_O_Si_bridges": 46, "oxygens_on_one_Si": 4, "O_O_bonds": 0}, "structure_from_the_learned_potentials": {"cell_angstrom": [10.5, 10.5, 29.0], "elements": "O Si Si O Si Si O O O O O O O O Si Si O Si O O Si O Si O O O O O O O O O Si Si Si Si O Si O O O O O O O O O Si Si Si O O Si O Si Si Si O O Si O Si O O O O O O O O Si O O O O Hf O Hf Hf O O Hf O O Hf O O O O O O O O O Hf O O O O Hf Hf O Hf Hf Hf O O Hf O Hf O O Hf Hf Hf O Hf O Hf Hf O Hf O O O O O O O O O O O O Hf O O Hf O O Hf Hf O O O C Ag O C Ag Ag Ag O O O O Ag O Ag", "tags": "001111010100100111101010100001111000001110011111100001000101111000001001212112212111211222221112121212211222212222211212111111122121111222211212111111111111111", "positions_angstrom": [[3.792, 8.636, 7.688], [7.759, 6.128, 5.955], [9.817, 1.169, 9.468], [5.724, 9.305, 12.276], [0.08, 8.713, 8.986], [2.183, 9.484, 11.077], [2.529, 9.743, 5.759], [4.14, 4.942, 9.831], [0.84, 8.974, 7.562], [9.663, 7.391, 8.958], [9.82, 1.981, 8.09], [0.315, 0.647, 6.07], [1.142, 8.597, 10.209], [5.934, 2.507, 5.664], [5.158, 8.145, 8.429], [5.823, 0.392, 11.792], [8.33, 3.45, 12.12], [3.185, 1.19, 9.112], [4.612, 1.298, 12.158], [5.305, 6.587, 8.047], [0.821, 1.362, 12.066], [7.894, 6.068, 7.566], [5.636, 5.316, 12.42], [7.062, 10.428, 5.619], [5.895, 2.88, 9.954], [6.581, 5.103, 5.507], [7.075, 1.338, 7.817], [5.059, 8.904, 5.381], [7.426, 7.683, 5.546], [5.084, 8.195, 10.025], [3.195, 8.516, 11.851], [6.215, 0.315, 10.198], [8.49, 4.987, 11.504], [0.003, 4.905, 6.094], [1.467, 10.311, 6.844], [2.9, 5.617, 5.888], [6.392, 8.9, 7.686], [5.436, 4.038, 5.972], [4.679, 4.05, 11.997], [4.897, 6.743, 12.33], [8.516, 1.625, 10.317], [0.161, 3.307, 5.94], [8.515, 2.015, 5.768], [6.977, 5.55, 11.54], [1.405, 10.354, 12.213], [0.576, 1.568, 10.439], [3.168, 2.564, 10.02], [8.419, 1.857, 11.913], [6.069, 1.488, 9.088], [7.073, 1.446, 6.198], [10.377, 5.223, 7.693], [4.625, 1.343, 8.396], [3.629, 8.592, 6.052], [8.896, 5.03, 9.908], [6.535, 8.962, 6.048], [9.963, 1.967, 6.47], [4.356, 5.309, 8.312], [1.644, 2.473, 12.855], [9.2, 5.596, 5.373], [4.454, 3.466, 10.498], [3.052, 10.425, 10.1], [4.752, 8.166, 11.612], [9.713, 10.069, 9.254], [1.372, 5.433, 5.42], [4.016, 4.548, 5.301], [2.956, 5.472, 7.513], [5.168, 4.098, 7.587], [2.117, 0.875, 7.917], [9.763, 1.313, 12.688], [3.246, 7.139, 5.48], [9.157, 5.873, 8.546], [7.253, 0.908, 12.543], [4.285, 7.455, 23.699], [2.412, 3.552, 18.032], [0.788, 10.269, 23.654], [4.408, 2.575, 17.972], [4.201, 9.115, 20.075], [0.787, 3.649, 22.164], [4.288, 8.901, 22.177], [5.148, 0.285, 15.469], [6.039, 5.064, 21.683], [2.497, 4.871, 19.526], [7.454, 7.237, 14.2], [8.089, 8.14, 16.106], [4.286, 3.648, 22.166], [4.583, 3.133, 16.034], [9.098, 1.616, 18.682], [6.039, 10.314, 21.693], [0.786, 5.015, 23.639], [7.785, 10.268, 23.654], [7.789, 5.016, 23.639], [2.537, 5.063, 21.683], [6.192, 1.77, 18.266], [9.156, 6.853, 18.544], [2.486, 10.2, 19.54], [7.784, 2.211, 23.695], [9.566, 9.357, 17.928], [7.784, 7.456, 23.698], [9.703, 4.007, 17.922], [6.036, 6.311, 23.269], [7.681, 8.314, 18.188], [4.285, 2.209, 23.697], [0.787, 8.903, 22.18], [7.742, 2.93, 18.065], [6.14, 4.383, 15.753], [2.538, 2.534, 21.882], [9.537, 7.788, 21.888], [7.787, 8.902, 22.178], [9.536, 10.315, 21.698], [5.851, 5.248, 19.606], [6.036, 7.788, 21.886], [2.536, 10.315, 21.695], [9.536, 6.31, 23.269], [9.535, 1.067, 23.278], [2.536, 6.31, 23.269], [0.717, 9.044, 19.994], [9.714, 5.205, 19.502], [0.787, 2.211, 23.694], [9.613, 10.426, 19.623], [6.036, 1.064, 23.276], [2.527, 8.674, 18.084], [0.529, 7.895, 17.939], [7.715, 3.269, 16.054], [4.002, 6.138, 18.954], [0.74, 3.851, 20.072], [6.358, 7.077, 19.176], [0.938, 1.042, 19.451], [9.536, 2.536, 21.884], [4.291, 10.267, 23.651], [6.77, 6.369, 16.175], [4.288, 5.014, 23.64], [5.899, 8.989, 17.523], [7.774, 4.215, 19.837], [0.553, 1.594, 16.363], [4.504, 8.075, 18.479], [9.538, 5.063, 21.682], [6.035, 2.535, 21.883], [7.785, 3.65, 22.165], [2.537, 7.789, 21.887], [4.322, 3.76, 19.95], [0.606, 2.477, 18.06], [2.537, 1.066, 23.277], [7.962, 9.256, 19.974], [0.787, 7.455, 23.698], [9.597, 5.731, 12.426], [6.287, 0.314, 15.653], [10.223, 6.891, 14.222], [7.443, 0.374, 15.769], [7.432, 7.25, 15.457], [3.848, 2.349, 13.964], [0.565, 4.247, 12.797], [9.67, 2.614, 14.912], [0.55, 7.788, 16.011], [6.022, 4.345, 17.862], [1.066, 6.189, 18.992], [3.423, 0.946, 18.355], [0.467, 10.017, 15.752], [5.98, 4.883, 13.914], [8.035, 9.28, 13.506]]}, "structure_after_r2SCAN": {"cell_angstrom": [10.5, 10.5, 29.0], "elements": "O Si Si O Si Si O O O O O O O O Si Si O Si O O Si O Si O O O O O O O O O Si Si Si Si O Si O O O O O O O O O Si Si Si O O Si O Si Si Si O O Si O Si O O O O O O O O Si O O O O Hf O Hf Hf O O Hf O O Hf O O O O O O O O O Hf O O O O Hf Hf O Hf Hf Hf O O Hf O Hf O O Hf Hf Hf O Hf O Hf Hf O Hf O O O O O O O O O O O O Hf O O Hf O O Hf Hf O O O C Ag O C Ag Ag Ag O O O O Ag O Ag", "tags": "001111010100100111101010100001111000001110011111100001000101111000001001212112212111211222221112121212211222212222211212111111122121111222211212111111111111111", "positions_angstrom": [[3.792, 8.636, 7.688], [7.759, 6.128, 5.955], [9.786, 1.164, 9.459], [5.681, 9.338, 12.276], [0.061, 8.719, 8.976], [2.16, 9.502, 11.073], [2.529, 9.743, 5.759], [4.141, 4.937, 9.83], [0.84, 8.974, 7.562], [9.65, 7.394, 8.962], [9.82, 1.981, 8.09], [0.315, 0.647, 6.07], [1.105, 8.621, 10.218], [5.934, 2.507, 5.664], [5.158, 8.145, 8.429], [5.787, 0.409, 11.762], [8.319, 3.473, 12.101], [3.182, 1.193, 9.105], [4.56, 1.321, 12.072], [5.305, 6.587, 8.047], [0.769, 1.365, 12.052], [7.894, 6.068, 7.566], [5.631, 5.333, 12.344], [7.062, 10.428, 5.619], [5.889, 2.876, 9.958], [6.581, 5.103, 5.507], [7.075, 1.338, 7.817], [5.059, 8.904, 5.381], [7.426, 7.683, 5.546], [5.072, 8.207, 10.025], [3.166, 8.519, 11.842], [6.21, 0.304, 10.18], [8.455, 5.001, 11.46], [0.003, 4.905, 6.094], [1.467, 10.311, 6.844], [2.9, 5.617, 5.888], [6.392, 8.9, 7.686], [5.436, 4.038, 5.972], [4.656, 4.057, 11.994], [4.878, 6.754, 12.314], [8.483, 1.639, 10.294], [0.161, 3.307, 5.94], [8.515, 2.015, 5.768], [6.934, 5.547, 11.406], [1.391, 10.373, 12.221], [0.545, 1.557, 10.43], [3.149, 2.573, 10.0], [8.372, 1.882, 11.884], [6.068, 1.491, 9.084], [7.073, 1.446, 6.198], [10.377, 5.223, 7.693], [4.625, 1.343, 8.396], [3.629, 8.592, 6.052], [8.913, 5.007, 9.888], [6.535, 8.962, 6.048], [9.963, 1.967, 6.47], [4.356, 5.309, 8.312], [1.549, 2.497, 12.854], [9.2, 5.596, 5.373], [4.44, 3.456, 10.496], [3.037, 10.429, 10.095], [4.73, 8.187, 11.607], [9.677, 10.067, 9.235], [1.372, 5.433, 5.42], [4.016, 4.548, 5.301], [2.956, 5.472, 7.513], [5.168, 4.098, 7.587], [2.117, 0.875, 7.917], [9.701, 1.274, 12.649], [3.246, 7.139, 5.48], [9.157, 5.873, 8.546], [7.184, 0.973, 12.517], [4.45, 7.511, 23.526], [2.587, 3.594, 17.882], [0.952, 10.326, 23.481], [4.575, 2.603, 17.859], [4.356, 9.126, 19.902], [0.952, 3.706, 21.991], [4.452, 8.957, 22.004], [4.995, 0.15, 15.264], [6.204, 5.121, 21.509], [2.66, 4.922, 19.351], [7.358, 7.367, 14.046], [8.246, 8.112, 15.927], [4.451, 3.705, 21.993], [4.763, 3.113, 15.922], [9.278, 1.636, 18.496], [6.204, 10.371, 21.519], [0.951, 5.071, 23.466], [7.95, 10.325, 23.48], [7.954, 5.072, 23.466], [2.702, 5.12, 21.51], [6.358, 1.821, 18.222], [9.314, 6.883, 18.367], [2.646, 10.219, 19.366], [7.949, 2.267, 23.522], [9.735, 9.391, 17.74], [7.949, 7.512, 23.525], [9.875, 4.036, 17.756], [6.201, 6.367, 23.096], [7.842, 8.341, 18.008], [4.45, 2.265, 23.524], [0.952, 8.959, 22.006], [7.906, 2.949, 17.924], [6.296, 4.373, 15.614], [2.702, 2.591, 21.709], [9.702, 7.844, 21.714], [7.952, 8.958, 22.005], [9.7, 10.371, 21.524], [6.014, 5.298, 19.432], [6.201, 7.844, 21.713], [2.701, 10.372, 21.522], [9.701, 6.366, 23.096], [9.7, 1.124, 23.105], [2.701, 6.367, 23.096], [0.879, 9.071, 19.827], [9.879, 5.236, 19.317], [0.952, 2.268, 23.521], [9.782, 10.446, 19.438], [6.201, 1.12, 23.103], [2.682, 8.713, 17.906], [0.684, 7.921, 17.75], [7.866, 3.252, 15.918], [4.168, 6.175, 18.775], [0.909, 3.892, 19.909], [6.514, 7.127, 19.013], [1.103, 1.066, 19.295], [9.701, 2.592, 21.71], [4.456, 10.323, 23.478], [6.855, 6.392, 16.031], [4.453, 5.071, 23.466], [6.068, 9.024, 17.346], [7.943, 4.248, 19.683], [0.8, 1.596, 16.24], [4.662, 8.111, 18.288], [9.702, 5.12, 21.509], [6.2, 2.592, 21.71], [7.95, 3.706, 21.992], [2.702, 7.846, 21.714], [4.485, 3.812, 19.796], [0.788, 2.504, 17.911], [2.701, 1.122, 23.104], [8.13, 9.292, 19.8], [0.952, 7.512, 23.525], [9.52, 5.783, 12.392], [6.142, 0.238, 15.406], [10.284, 6.912, 14.111], [7.299, 0.359, 15.488], [7.475, 7.293, 15.289], [3.799, 2.358, 13.892], [0.516, 4.314, 12.79], [9.824, 2.574, 14.853], [0.72, 7.793, 15.835], [6.199, 4.38, 17.711], [1.224, 6.218, 18.807], [3.586, 0.973, 18.207], [0.803, 10.036, 15.574], [6.102, 4.897, 13.801], [8.204, 9.34, 13.383]]}, "run_times": ["melt and quench of 2 cells with the learned potential PET-MAD, 64 runs (159 atoms): 2,135 to 7,452 s each on 4 vCPUs (AMD EPYC, Intel Xeon).", "r²SCAN relaxation, 126 runs (159 atoms): 114 to 886 s each on 16 vCPUs (AMD EPYC, Intel Xeon).", "HSE06 single point, 4 runs (159 atoms): 567 to 666 s each on 16 vCPUs (AMD EPYC, Intel Xeon)."]}